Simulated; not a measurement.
{"formula": "CaGeSiO5", "space_group": "C2/c", "property": "effective masses", "method": {"name": "r²SCAN without spin–orbit coupling or phonons, as the bare bands' conductivity masses, averaged over each edge's carriers at 300 K", "program": "The DFT code and BoltzTraP2 26.3.1", "known_error": "We have no test on bands as narrow as its holes', whose masses depend strongly on the functional, and whose real carriers often hop as small polarons, while in our tests the electrons' masses of 12 semiconductors were 8% off HSE06's."}, "notes": ["A carrier's mass is the harmonic mean over directions.", "The distance to the next band is the least at one k-point, among the states within 0.1 eV of the edge.", "Coordinates of k are in the reciprocal axes of the conventional cell.", "The remaining notes are on the crystal's structure and ground state.", "The gap in r²SCAN is typically 20 to 30% too narrow, by our tests."], "values": {"electron_mass_mₑ": 0.49, "electron_masses_by_direction_mₑ": {"at 16° from c": 0.43, "along b": 0.5, "at 16° from the normal to the bc plane": 0.54}, "electron_density_of_states_mass_mₑ": 0.48, "effective_density_of_conduction_states_at_300_K_per_cm3": 8.3e+18, "conduction_bottom_at": "Γ", "distance_to_the_next_conduction_band_eV": 2.38, "hole_mass_mₑ": 3.1, "hole_masses_by_direction_mₑ": {"at 16° from a": 1.4, "at 16° from the normal to the ab plane": 5.7, "along b": 21}, "hole_density_of_states_mass_mₑ": 8.0, "effective_density_of_valence_states_at_300_K_per_cm3": 5.7e+20, "valence_top_at": "near k = (0.41, 0.04, −0.18)", "distance_to_the_next_valence_band_eV": 0.16}, "structure": {"cell": {"a": 6.483, "b": 8.606, "c": 6.767, "beta": 113.52}, "sites": [["Ca", "4e", 0, 0.3326, 0.25], ["Ge", "4a", 0, 0, 0], ["Si", "4e", 0, 0.6843, 0.25], ["O", "4e", 0, 0.0714, 0.25], ["O", "8f", 0.1014, 0.2063, 0.6121], ["O", "8f", 0.1887, 0.433, 0.9148]], "relaxed_in": "r²SCAN", "starting_structure": "a calculated one from the Open Quantum Materials Database"}, "ground_state": {"method": "r²SCAN", "program": "dft", "energy_above_hull_meV_per_atom": 0, "magnetic_order": "none"}, "run_times": {"this_property": ["r²SCAN single point with band energies, 5 runs (16 atoms, 63 k-points): from 5 s (bands at 93 k-points) to 17 s (bands at 320 k-points) on 16 vCPUs (AMD EPYC), summing to 65 s.", "r²SCAN single point with band energies (16 atoms, 63 k-points, bands at 1 k-point): 5 s on 4 vCPUs (AMD EPYC).", "BoltzTraP2, band interpolation and Boltzmann transport (16 atoms, 3 bands, 598 irreducible k-points): 7 s on 4 vCPUs (Intel Xeon).", "Together these used 18 vCPU-minutes."]}}